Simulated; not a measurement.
{"formula": "C12H12CdCl2N4", "space_group": "P-1", "property": "spin–orbit splittings at the band edges", "method": {"name": "r²SCAN with spin–orbit coupling", "program": "dft", "known_error": "In our tests on 11 semiconductors with no atom heavier than tellurium, r²SCAN's split-off energies were typically 5% under the measured ones (in Carrier and Wei, arXiv:cond-mat/0403409), while its gaps are usually too narrow, and its spin splittings have had only one test against measurement (Sakano et al., arXiv:1205.3005)."}, "notes": ["The bands, and so the gap, were made self-consistent with spin–orbit coupling, with no atom moved.", "The crystal has an inversion, which with time reversal keeps every level twofold, so no band's spins are split.", "Coordinates of k are in the reciprocal axes of the conventional cell.", "The remaining notes are on the crystal's structure and ground state.", "In a crystal of molecules, the gap in r²SCAN+rVV10 was typically 35 to 45% narrower than by G₀W₀ in our tests."], "structure": {"cell": {"a": 7.78, "b": 9.858, "c": 9.965, "alpha": 92.88, "beta": 115.2, "gamma": 106.98}, "sites": [["Cd", "2i", 0.2279, 0.1644, 0.0191], ["C", "2i", 0.2081, 0.259, 0.5785], ["C", "2i", 0.2195, 0.4452, 0.7728], ["C", "2i", 0.2252, 0.3026, 0.7211], ["C", "2i", 0.2391, 0.4827, 0.926], ["C", "2i", 0.2404, 0.1284, 0.5807], ["C", "2i", 0.2574, 0.0349, 0.4693], ["C", "2i", 0.2567, 0.622, 0.1165], ["C", "2i", 0.2684, 0.4878, 0.1527], ["C", "2i", 0.2645, 0.7295, 0.2172], ["C", "2i", 0.292, 0.458, 0.2932], ["C", "2i", 0.2856, 0.6975, 0.3562], ["C", "2i", 0.3004, 0.5649, 0.3939], ["N", "2i", 0.239, 0.6144, 0.9726], ["N", "2i", 0.2563, 0.4033, 0.0313], ["N", "2i", 0.2601, 0.2023, 0.8048], ["N", "2i", 0.2679, 0.0977, 0.7168], ["H", "2i", 0.0789, 0.4571, 0.6909], ["H", "2i", 0.1168, 0.9437, 0.4027], ["H", "2i", 0.178, 0.3155, 0.486], ["H", "2i", 0.2941, 0.0967, 0.3916], ["H", "2i", 0.2323, 0.6945, 0.9124], ["H", "2i", 0.2571, 0.8331, 0.1889], ["H", "2i", 0.3007, 0.011, 0.7577], ["H", "2i", 0.3048, 0.3556, 0.3219], ["H", "2i", 0.2926, 0.7762, 0.4396], ["H", "2i", 0.3401, 0.5308, 0.7649], ["H", "2i", 0.3215, 0.5481, 0.5057], ["H", "2i", 0.3768, -0.0084, 0.5293], ["Cl", "2i", 0.0537, 0.8874, 0.8951], ["Cl", "2i", 0.4427, 0.8244, 0.7713]], "relaxed_in": "r²SCAN+rVV10", "starting_structure": "a measured one from the Crystallography Open Database"}, "values": {"r²SCAN_gap_without_the_coupling_eV": 3.78, "r²SCAN_gap_with_the_coupling_eV": 3.78, "valence_top_at": "zone-boundary point k = (0.5, 0, 0)", "conduction_bottom_at": "zone-boundary point k = (0.5, 0, 0)", "valence_spin_splitting_meV": 0, "valence_spin_splitting_coefficient_α_eV_Å": 0, "conduction_spin_splitting_meV": 0, "conduction_spin_splitting_coefficient_α_eV_Å": 0}, "ground_state": {"method": "r²SCAN+rVV10", "program": "dft", "energy_above_hull_meV_per_atom": 172, "magnetic_order": "none"}, "notes_on_the_results": {"notes": ["Without the coupling, neither edge is a threefold level that lies clear of the other bands, so no split-off energy is given.", "The remaining notes are on the crystal's structure and ground state.", "Its volume ends 6% smaller than in the measured structure from which it began. The calculation leaves out thermal and zero-point expansion."]}, "run_times": {"this_property": ["r²SCAN single point, 2 runs (62 atoms): 8 s (18 k-points) and 15 s (60 k-points) on 16 vCPUs (AMD EPYC).", "r²SCAN single point with band energies, 2 runs (62 atoms, 18 k-points): 26 s (bands at 33 k-points) and 59 s (bands at 78 k-points) on 16 vCPUs (Intel Xeon).", "r²SCAN+SOC single point with band energies (62 atoms, 18 k-points, with a search for the band edges over many further k-points): 68 s on 16 vCPUs (Intel Xeon).", "Together these used 47 vCPU-minutes."]}}